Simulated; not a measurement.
{"formula": "CsK2Cu3As2", "space_group": "R-3m", "property": "band gap", "method": {"name": "HSE06, without phonons or spin–orbit coupling, but for the values that name the coupling", "program": "dft", "known_error": "In our tests on 80 compounds of Cu or Ag, HSE06 missed the measured gap by 0.35 eV on average, and was usually too narrow."}, "notes": ["Coordinates of k are in the reciprocal axes of the conventional cell."], "structure": {"cell": {"a": 5.798, "c": 20.827}, "sites": [["Cs", "3a", 0, 0, 0], ["K", "6c", 0, 0, 0.4115], ["Cu", "9d", 0.5, 0, 0.5], ["As", "6c", 0, 0, 0.2446]], "relaxed_in": "r²SCAN+rVV10", "starting_structure": "a calculated one from the Open Quantum Materials Database"}, "values": {"band_gap_eV": 1.84, "gap_type": "indirect", "valence_top_at": "zone-boundary point k = (0, 0.5, 1)", "conduction_bottom_at": "zone-boundary point k = (0, 0, 1.5)", "least_direct_gap_eV": 1.92, "least_direct_gap_at": "zone-boundary point k = (0, 0, 1.5)", "band_gap_with_spin_orbit_eV": 1.8}, "ground_state": {"method": "r²SCAN+rVV10", "program": "dft", "energy_above_hull_meV_per_atom": 0, "band_gap_eV": 1.2, "magnetic_order": "none"}, "notes_on_the_results": {"notes": ["The gap with spin–orbit coupling is HSE06's, less the 0.04 eV that the coupling takes from the gap in r²SCAN on this structure."]}, "run_times": {"this_property": ["HSE06 single point with band energies (8 atoms, 108 k-points, bands at 3 k-points): 85 s on 16 vCPUs (Intel Xeon).", "r²SCAN single point, 2 runs (8 atoms): 9 s (4×4×4 k-mesh) and 11 s (196 k-points) on 4 vCPUs (Intel Xeon).", "r²SCAN single point with band energies, 2 runs (8 atoms, 4×4×4 k-mesh): 11 s (bands at 12 k-points) and 16 s (bands at 48 k-points) on 4 vCPUs (Intel Xeon).", "r²SCAN+SOC single point with band energies (8 atoms, 4×4×4 k-mesh, with a search for the band edges over many further k-points): 11 s on 16 vCPUs (Intel Xeon).", "Together these used 29 vCPU-minutes.", "Of these, the runs added for a study of the band edges with spin–orbit coupling (methods run: r²SCAN, r²SCAN+SOC) used 6.1 vCPU-minutes.", "A calculation may also rest on runs that weren't added for it."]}}